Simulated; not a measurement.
{"formula": "Li2YPuF8", "space_group": "I-4", "property": "effective masses", "method": {"name": "r²SCAN without spin–orbit coupling or phonons, as the bare bands' conductivity masses, averaged over each edge's carriers at 300 K", "program": "The DFT code and BoltzTraP2 26.3.1"}, "notes": ["A carrier's mass is the harmonic mean over directions.", "The distance to the next band is the least at one k-point, among the states within 0.1 eV of the edge.", "The masses are averaged over magnetic domains.", "A density-of-states mass is that of one band with both spins which would hold as many carriers.", "The moments are held in their order, which a real crystal may have lost at 300 K. Another order, even of nearly the same energy, can halve or double a heavy mass.", "Values are capped at 50 mₑ. A heavier mass is only rough, and the interpolation's noise can make it far too light.", "In reality an actinide's 5f bands are much changed by spin–orbit coupling and by correlation, which are left out, so the figures for any edge that is made of them are only a rough guide.", "Coordinates of k are in the reciprocal axes of the conventional cell.", "The remaining notes are on the crystal's structure and ground state.", "A partly filled 5f shell has several states in r²SCAN, and a calculation can end in one that is up to 0.1 eV per atom above the lowest, with another gap and another ranking of the magnetic orders.", "r²SCAN puts the filled 5f levels of plutonium too high and the empty ones too low, so the real gap may be much wider than r²SCAN's, as it was by 1.5 to 2 eV in our tests of three dioxides.", "The ground state's two gaps alone don't show whether spin–orbit coupling has inverted the bands.", "With spin–orbit coupling a gap in r²SCAN is usually too narrow, unless the bands are inverted, so it needn't be nearer the real one than the gap without.", "r²SCAN can choose the wrong magnetic order, or give one to a crystal that really has none."], "caution": "Some of these results are doubtful; see the notes after them.", "values": {"electron_mass_mₑ": "over 50", "electron_masses_by_direction_mₑ": {"in the ab plane": "over 50", "along c": "over 50"}, "electron_density_of_states_mass_mₑ": 35, "effective_density_of_conduction_states_at_300_K_per_cm3": 5.1e+21, "conduction_bottom_at": "zone-boundary point k = (0.5, 0, 0.5)", "distance_to_the_next_conduction_band_of_its_spin_eV": 0.14, "distance_to_the_conduction_bottom_of_the_other_spin_eV": 1.61, "hole_mass_mₑ": "over 50", "hole_masses_by_direction_mₑ": {"in the ab plane": "over 50", "along c": "over 50"}, "hole_density_of_states_mass_mₑ": 34, "effective_density_of_valence_states_at_300_K_per_cm3": 4.9e+21, "valence_top_at": "zone-boundary point k = (0.5, 0, 0.5)", "distance_to_the_next_valence_band_of_its_spin_eV": 0.33, "distance_to_the_valence_top_of_the_other_spin_eV": "over 3"}, "structure": {"cell": {"a": 5.216, "c": 11.074}, "sites": [["Li", "2a", 0, 0, 0], ["Li", "2c", 0, 0.5, 0.25], ["Y", "2b", 0, 0, 0.5], ["Pu", "2d", 0, 0.5, 0.75], ["F", "8g", 0.153, 0.224, 0.336], ["F", "8g", 0.1703, 0.725, 0.9222]], "relaxed_in": "r²SCAN", "starting_structure": "a calculated one from the Alexandria database"}, "ground_state": {"method": "r²SCAN", "program": "dft", "energy_above_hull_meV_per_atom": 26, "magnetic_order": "ferromagnetic", "kind_of_order_is_decided_in_this_method": false}, "notes_on_the_results": {"notes": ["Spin–orbit coupling, which is left out, takes much of r²SCAN's gap, so the real masses may be far from these, and even several times lighter.", "Electrons, whose edge lies at the zone-boundary point k = (0.5, 0, 0.5): 1500 mₑ in the ab plane and 5900 along c, with a harmonic mean of 2000. Their density-of-states mass, that of one band with both spins which would hold as many carriers as all their valleys do, is 34.6 mₑ. At the edge's own wavevector, the next band of its spin lies 0.17 eV higher. Among the states within 0.1 eV of the edge, that vertical distance falls to about 0.14 eV. The other spin's edge lies about 1.61 eV higher.", "Holes, whose edge lies at the zone-boundary point k = (0.5, 0, 0.5): 700 mₑ in the ab plane and 9600 along c, with a harmonic mean of 1000. Their density-of-states mass, that of one band with both spins which would hold as many carriers as all their valleys do, is 33.5 mₑ. At the edge's own wavevector, the next band of its spin lies 0.35 eV lower. Among the states within 0.1 eV of the edge, that vertical distance falls to about 0.33 eV. The other spin's edge lies about 4.99 eV lower.", "The gap of these bands, 1.01 eV, is well under HSE06's, 3.71, so their edges may be other states than the real ones, or have other shapes.", "The remaining notes are on the crystal's structure and ground state.", "The ground state's moments on plutonium are the spins alone, without the orbital moments that spin–orbit coupling brings. The real moments on plutonium, and their order, may be quite different, or they may vanish.", "The magnetic order is undecided, since the lowest states are too close to rank with confidence.", "A distortion to a lower symmetry strains the crystal by up to 0.5% and shifts atoms by up to 0.04 Å, which is averaged out in the structure that is given."], "on_the_method": {"known_error": "We have no test on magnets or on bands as narrow as its electrons' and holes', whose masses depend strongly on the functional, and whose real carriers often hop as small polarons."}}, "run_times": {"this_property": ["r²SCAN single point with band energies, 5 runs (12 atoms, 245 k-points, spin-polarised): from 29 s (bands at 103 k-points) to 93 s (bands at 320 k-points) on 16 vCPUs, summing to 4.2 min.", "BoltzTraP2, band interpolation and Boltzmann transport (12 atoms, 5 bands, 103 irreducible k-points): 4 s on 4 vCPUs (AMD EPYC).", "Together these used 67 vCPU-minutes."]}}